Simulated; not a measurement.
{"formula": "Y2Mn2Cu15", "space_group": "R-3m", "property": "magnetocrystalline anisotropy and orbital moments", "method": {"name": "r²SCAN with spin–orbit coupling, in the projected form, by second variation, summed by tetrahedra", "program": "dft", "known_error": "On 20 ferromagnetic metals in our tests, given their measured structures and orders, it had the measured easy direction for 16 and the anisotropy constant within a factor of two for 10, but another order can reverse its sign. r²SCAN has no unique form for spins that can tilt. On 60 random magnets with small cells, in the DFT code but with smearing, older PAW data and coarser k-meshes, the spin–orbit part in its multicollinear form, which we trust less, differed from the projected form's by a median of 21%, and had the other sign for 6. In the projected form, second variation came within 10% of self-consistent runs for 56 of the 58 of those that had both."}, "notes": ["These values belong to the calculated collinear order, which may well not be the real one, and another order would have others.", "The anisotropy is for 0 K, and includes the dipolar energy. We haven't tested the orbital moments against measurements.", "The remaining notes are on the crystal's structure and ground state.", "r²SCAN can give a metal moments that are too large, or that the real one lacks, and can choose the wrong order."], "values": {"anisotropy_constant_MJ_per_m3": 0.018, "anisotropy_energy_meV_per_magnetic_atom": 0.015, "easy_axis": "c", "direction_is_clear_of_the_k_point_error": false, "orbital_moments_μB": {"spins along c": {"Mn": 0.009}, "spins along a": {"Mn": 0.01}}}, "structure": {"cell": {"a": 8.482, "c": 12.52}, "sites": [["Y", "6c", 0, 0, 0.3465], ["Mn", "6c", 0, 0, 0.0972], ["Cu", "9d", 0.5, 0, 0.5], ["Cu", "18f", 0.2969, 0, 0], ["Cu", "18h", 0.1663, 0.8337, 0.4875]], "relaxed_in": "r²SCAN", "starting_structure": "a calculated one from the Alexandria database"}, "ground_state": {"method": "r²SCAN", "program": "dft", "energy_above_hull_meV_per_atom": 16, "magnetic_order": "antiferromagnetic"}, "notes_on_the_results": {"notes": ["In the calculated order, spins are opposed in all of the Mn–Mn pairs at 2.43 Å. The real crystal's pattern can be another.", "Spin–orbit coupling is added to the collinear state by second variation. In r²SCAN the spin moments within atomic spheres are Y ±0.05, Mn ±3.74 μB.", "The easy axis comes out as c. Spins at right angles to it, along a, cost 0.0147 meV per magnetic atom more, so K = 0.018 MJ/m³, to within about 0.042 from the k-points and how they are summed. K is too near its error, so which direction is easier isn't settled.", "In meV per magnetic atom, the energy along a less that along c is made of +0.092 from spin–orbit coupling in second variation with smearing, +0.002 from removing the smearing and −0.080 from the dipolar fields between the atoms (without a sample's shape). Half the change in each element's spin–orbit energy is Y +0.046, Mn +0.022, Cu +0.022. That splits what two elements cause together equally between them, and would add up to the first part if second order were exact.", "Orbital moments are means over a site's atoms, projected on orthogonalised (Löwdin) atomic orbitals, in second variation, and positive where parallel to the atom's spin.", "The dipolar part is summed over the spin density of the run without spin–orbit coupling. It leaves out each atom's field on itself, taking an atom to be all the points that lie nearest to it. With touching spheres as the atoms, it would be −0.081 meV per magnetic atom, in place of −0.080.", "In its projected form, r²SCAN sees the spin density only along the direction that is being tested, so a tilt of the spins away from that direction has no exchange field.", "The finest k-mesh has 1,400 points. The directions' energies are summed on it by tetrahedra, which have no smearing but converge more slowly with the k-mesh. The density, the spin and orbital moments and the elements' shares have a Gaussian smearing of 0.1 eV. The PAW data and the cutoff, of 528 eV, are the defaults of the DFT code."]}, "run_times": {"this_property": ["r²SCAN single point (19 atoms, 175 k-points, spin-polarised): 42 s on 8 vCPUs (Intel Xeon).", "NumPy and SciPy, dipolar sum over the spin density: 7 s on 8 vCPUs (Intel Xeon).", "r²SCAN single point with force-theorem magnetic anisotropy, continued from the converged state (19 atoms, 175 k-points, 1,400-point k-mesh for the non-self-consistent bands, spin-polarised): 12 min on 8 vCPUs (Intel Xeon).", "Together these used 1.7 vCPU-hours."]}}